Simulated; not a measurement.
{"material": "WSe₂ on CdI₂", "family": "stacked monolayers of unlike semiconductors", "design": {"first": "CdI2", "second": "WSe2"}, "what": "The band offsets of one monolayer on another. The barrier for an electron is the second sheet's conduction edge less the first's, and for a hole the first's valence edge less the second's. Where a sheet's two faces are of different elements, the one named last faces the other sheet. A polar sheet's free structure may be given either way up. No sheet's stability was tested. Structures are Cartesian, in Å.", "method": "Each free sheet is relaxed in r²SCAN+rVV10 within its structure type, after a rough relaxation in PBEsol. Its band edges against the vacuum are HSE06's, with r²SCAN's shift by spin–orbit coupling. A slightly strained common cell, relaxed in r²SCAN+rVV10, adds the dipole that joining makes. It stands for a twisted or incommensurate stack, on which the spacing and binding depend. The sheets' mixing of states and screening of each other are left out, as are excitons, and an alloy is one ordered cell. All is in VASP, without spin polarisation.", "check_against_measurements": {"summary": "No barrier for electrons was scored against a measurement in this family. Five between dichalcogenides of Mo, W or Pt were missed by 0.07 eV on average (Baranowski 2017, Li 2021, Catanzaro 2023, Zhao 2024, Zhang 2025). The one that was found for another sheet, from MoS₂ into BN, is converted from two measurements for holes that disagree (Xing 2020, Huberich 2026), and the calculation is 1.3 eV under their mean. The barrier for holes failed its check, mostly through doubtful measurements that it missed by up to 2.8 eV, as from WSe₂ into SnS₂ (Zribi 2019). It was 0.4 to 0.5 eV too small into BN from three dichalcogenides (Ulstrup 2019, Sushko 2020, Magorrian 2022), and 0.4 too large from MoSe₂ into PbI₂ (Xiao 2020). From WS₂ into GaS it is 0.97 eV, against 0.58 for stoichiometric GaS and 0.92 for a sulphur-poor film (Lu 2021). The least change below is a guess from those misses. No binding energy was checked.", "properties": {"barrier for electrons": {"bar": "unchecked", "least_change_taken_as_resolved": "0.6 eV"}}, "failed": {"barrier for holes": "an error in a change of 1.12 eV, against a bar of 0.35 and 1.07 for predicting no change, mostly through three doubtful measurements among nine"}}, "caution": "Some of these results are doubtful; see the notes after them.", "first": {"name": "CdI2", "formula": "CdI2", "structure_type": "octahedra, like CdI₂", "edges_against_the_facing_vacuum_eV": {"r2SCAN": {"valence": -6.634, "conduction": -3.728}, "HSE06": {"valence": -6.962, "conduction": -3.538}, "HSE06_with_spin_orbit_shift": {"valence": -6.631, "conduction": -3.515}}, "edges_in_this_cell's_zone": ["Γ", "M"], "gap_eV": 3.116, "least_direct_gap_eV": 3.469, "vacuum_rise_from_far_to_facing_side_eV": 0.0, "before_relaxing": {"symbols": ["I", "Cd", "I"], "cell": [[4.0469, 0.0, 0.0], [-2.02345, 3.504718, 0.0], [0.0, 0.0, 17.193598]], "positions": [[0.0, 2.336479, 7.0], [0.0, 0.0, 8.596799], [2.02345, 1.168239, 10.193598]]}, "relaxed": {"symbols": ["I", "Cd", "I"], "cell": [[4.252142, 0.0, 0.0], [-2.126071, 3.682463, 0.0], [0.0, 0.0, 17.452875]], "positions": [[-0.0, 2.454975, 7.0], [-0.0, 0.0, 8.726437], [2.126071, 1.227488, 10.452875]]}}, "second": {"name": "WSe2", "formula": "WSe2", "structure_type": "trigonal prisms, like MoS₂", "edges_against_the_facing_vacuum_eV": {"r2SCAN": {"valence": -5.308, "conduction": -3.622}, "HSE06": {"valence": -5.493, "conduction": -3.472}, "HSE06_with_spin_orbit_shift": {"valence": -5.248, "conduction": -3.527}}, "edges_in_this_cell's_zone": ["K", "K"], "gap_eV": 1.72, "least_direct_gap_eV": 1.72, "vacuum_rise_from_far_to_facing_side_eV": -0.0, "before_relaxing": {"symbols": ["Se", "W", "Se"], "cell": [[3.3667, 0.0, 0.0], [-1.68335, 2.915648, 0.0], [0.0, 0.0, 17.362545]], "positions": [[-0.0, 1.943765, 7.0], [0.0, 0.0, 8.681272], [-0.0, 1.943765, 10.362545]]}, "relaxed": {"symbols": ["Se", "W", "Se"], "cell": [[3.304491, 0.0, 0.0], [-1.652245, 2.861773, 0.0], [0.0, 0.0, 17.333978]], "positions": [[-0.0, 1.907849, 7.0], [-0.0, 0.0, 8.666989], [-0.0, 1.907849, 10.333978]]}}, "alignment": "type II, with electrons in CdI₂ and holes in WSe₂, 1.68 eV apart", "barriers_from_first_into_second_eV": {"electron": 0.039, "hole": -1.434}, "stack": {"principal_strains": [[0.0141, 0.0141], [-0.0135, -0.0135]], "spacing_A": 3.699, "rigid_binding_meV_per_A2": 12.69, "rise_of_second_sheet_by_the_dipole_eV": 0.051, "before_relaxing": {"symbols": ["I", "Cd", "I", "I", "Cd", "I", "I", "Cd", "I", "I", "Cd", "I", "Se", "W", "Se", "Se", "W", "Se", "Se", "W", "Se", "Se", "W", "Se", "Se", "W", "Se", "Se", "W", "Se", "Se", "W", "Se"], "cell": [[8.624398, 0.0, 0.0], [-4.312199, 7.468947, 0.0], [0.0, 0.0, 24.260853]], "positions": [[0.0, 2.489649, 7.0], [0.0, 0.0, 8.726437], [2.1561, 1.244825, 10.452875], [-2.156099, 6.224122, 7.0], [-2.156099, 3.734474, 8.726437], [0.0, 4.979298, 10.452875], [4.312199, 2.489649, 7.0], [4.312199, 0.0, 8.726437], [6.468299, 1.244825, 10.452875], [2.1561, 6.224122, 7.0], [2.1561, 3.734474, 8.726437], [4.312199, 4.979298, 10.452875], [4.622199, 2.659649, 17.260853], [5.238228, 4.43797, 15.593864], [4.622199, 2.659649, 13.926875], [0.926029, 6.927618, 17.260853], [5.854256, 1.236992, 15.593864], [0.926029, 6.927618, 13.926875], [1.542057, 3.726641, 17.260853], [2.158086, 5.504962, 15.593864], [1.542057, 3.726641, 13.926875], [2.158085, 0.525664, 17.260853], [2.774114, 2.303985, 15.593864], [2.158085, 0.525664, 13.926875], [-1.538085, 4.793634, 17.260853], [-0.922057, 6.571955, 15.593864], [-1.538085, 4.793634, 13.926875], [7.702341, 1.592656, 17.260853], [-0.306028, 3.370977, 15.593864], [7.702341, 1.592656, 13.926875], [4.006171, 5.860626, 17.260853], [0.31, 0.17, 15.593864], [4.006171, 5.860626, 13.926875]]}, "relaxed": {"symbols": ["I", "Cd", "I", "I", "Cd", "I", "I", "Cd", "I", "I", "Cd", "I", "Se", "W", "Se", "Se", "W", "Se", "Se", "W", "Se", "Se", "W", "Se", "Se", "W", "Se", "Se", "W", "Se", "Se", "W", "Se"], "cell": [[8.624398, 0.0, 0.0], [-4.312199, 7.468947, 0.0], [0.0, 0.0, 24.479024]], "positions": [[-0.002221, 2.489607, 7.00267], [-0.000926, 3.2e-05, 8.707057], [2.154963, 1.255795, 10.401686], [-2.155571, 6.224965, 7.003296], [-2.156924, 3.73429, 8.707707], [0.003225, 4.979753, 10.415164], [4.312683, 2.489096, 7.0], [4.314034, 0.000646, 8.707449], [6.460077, 1.241122, 10.412964], [2.157122, 6.223586, 7.002945], [2.155689, 3.733641, 8.706947], [4.318238, 4.971183, 10.406102], [4.624187, 2.659392, 17.472886], [5.235975, 4.437553, 15.790656], [4.621327, 2.658855, 14.100271], [0.928243, 6.928566, 17.474131], [5.854755, 1.236459, 15.78665], [0.925486, 6.927187, 14.101189], [1.541811, 3.727372, 17.473941], [2.156138, 5.504607, 15.789119], [1.544026, 3.725335, 14.100906], [2.161003, 0.526484, 17.479024], [2.775547, 2.304982, 15.791543], [2.157886, 0.519673, 14.119971], [-1.539468, 4.790772, 17.475019], [-0.920012, 6.569095, 15.794498], [-1.543152, 4.793538, 14.106446], [7.699145, 1.596289, 17.475764], [-0.304581, 3.372344, 15.789451], [7.708872, 1.593551, 14.109552], [4.003891, 5.8596, 17.477197], [0.309418, 0.171623, 15.800412], [4.004303, 5.867563, 14.114631]]}}, "notes_on_the_results": {"warnings": ["One barrier is too near zero for this method to settle the type of alignment."]}, "run_times": ["r²SCAN+rVV10 relaxation of a free sheet in VASP, on 8×8 k-points (3 atoms): 350 s on 16 vCPUs (AMD EPYC).", "r²SCAN and HSE06 bands of a free sheet in VASP, on 12×12 k-points (3 atoms): 135 s on 16 vCPUs (AMD EPYC).", "r²SCAN bands of a free sheet with spin–orbit coupling in VASP, on 24×24 k-points (3 atoms): 272 s on 16 vCPUs (AMD EPYC).", "r²SCAN+rVV10 relaxation of a free sheet in VASP, on 10×10 k-points (3 atoms): 314 s on 16 vCPUs (Intel Xeon).", "r²SCAN and HSE06 bands of a free sheet in VASP, on 18×18 k-points (3 atoms): 209 s on 16 vCPUs (Intel Xeon).", "r²SCAN bands of a free sheet with spin–orbit coupling in VASP, on 36×36 k-points (3 atoms): 575 s on 16 vCPUs (AMD EPYC).", "r²SCAN+rVV10 search for the stack's spacing in VASP, on 3×3 k-points (33 atoms): 1,276 s on 16 vCPUs (AMD EPYC).", "r²SCAN+rVV10 relaxation of the stack in VASP, on 3×3 k-points (33 atoms): 1,543 s on 16 vCPUs (AMD EPYC).", "r²SCAN+rVV10 energy and dipole of the stack in VASP, on 3×3 k-points (33 atoms): 671 s on 16 vCPUs (AMD EPYC).", "r²SCAN+rVV10 energy and dipole of the stack's lower sheet in VASP, on 3×3 k-points (12 atoms): 415 s on 16 vCPUs (AMD EPYC).", "r²SCAN+rVV10 energy and dipole of the stack's upper sheet in VASP, on 3×3 k-points (21 atoms): 428 s on 16 vCPUs (AMD EPYC)."]}